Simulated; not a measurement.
{"formula": "Ta11Nb4B20", "space_group": "Immm", "property": "electric field gradients and quadrupole couplings", "method": {"name": "r²SCAN", "program": "dft", "known_error": "In our tests on 74 crystals, 83 quadrupole couplings of various elements lay typically 10% from the measured ones, and within 25% four times in five, though small ones can be far off."}, "notes": ["The gradients are for atoms at rest. Vzz is the tensor's principal value of largest size. A coupling is the size of eQVzz/h, for the isotope's tabulated quadrupole moment Q (Stone, IAEA, INDC(NDS)-0833, 2021). A site's number counts its element's sites in the structure's order.", "Spin–orbit coupling is left out, which can move the gradients at and beside Ta. In our tests it moved some heavy elements' by next to nothing, and Bi's in Bi₂Se₃ by over half."], "caution": "Some of these results are doubtful; see the notes after them.", "values": {"sites": {"Ta1": {"Vzz_1e21_V_per_m2": 11.2, "asymmetry": 0.98, "isotope": "181Ta", "quadrupole_coupling_size_MHz": 856, "highest_NQR_line_MHz": 165}, "Ta2": {"Vzz_1e21_V_per_m2": 4.3, "asymmetry": 0.62, "isotope": "181Ta", "quadrupole_coupling_size_MHz": 330, "highest_NQR_line_MHz": 67.8}, "Ta3": {"Vzz_1e21_V_per_m2": 4.13, "asymmetry": 0.73, "isotope": "181Ta", "quadrupole_coupling_size_MHz": 317, "highest_NQR_line_MHz": 64.0}, "Ta4": {"Vzz_1e21_V_per_m2": 4.14, "asymmetry": 0.73, "isotope": "181Ta", "quadrupole_coupling_size_MHz": 317, "highest_NQR_line_MHz": 64.1}, "Ta5": {"Vzz_1e21_V_per_m2": 4.1, "asymmetry": 0.75, "isotope": "181Ta", "quadrupole_coupling_size_MHz": 315, "highest_NQR_line_MHz": 63.4}, "Ta6": {"Vzz_1e21_V_per_m2": 4.13, "asymmetry": 0.84, "isotope": "181Ta", "quadrupole_coupling_size_MHz": 317, "highest_NQR_line_MHz": 62.7}, "Nb1": {"Vzz_1e21_V_per_m2": 4.79, "asymmetry": 0.81, "isotope": "93Nb", "quadrupole_coupling_size_MHz": 37.1, "highest_NQR_line_MHz": 5.83}, "Nb2": {"Vzz_1e21_V_per_m2": 4.78, "asymmetry": 0.81, "isotope": "93Nb", "quadrupole_coupling_size_MHz": 37.0, "highest_NQR_line_MHz": 5.82}, "B1": {"Vzz_1e21_V_per_m2": 0.33, "asymmetry": 0.14, "Vzz_axis": "along a", "isotope": "11B", "quadrupole_coupling_size_MHz": 0.323, "highest_NQR_line_MHz": 0.162}, "B2": {"Vzz_1e21_V_per_m2": 0.33, "asymmetry": 0.13, "Vzz_axis": "along a", "isotope": "11B", "quadrupole_coupling_size_MHz": 0.325, "highest_NQR_line_MHz": 0.163}, "B3": {"Vzz_1e21_V_per_m2": 0.33, "asymmetry": 0.12, "Vzz_axis": "along a", "isotope": "11B", "quadrupole_coupling_size_MHz": 0.325, "highest_NQR_line_MHz": 0.163}, "B4": {"Vzz_1e21_V_per_m2": 0.33, "asymmetry": 0.12, "Vzz_axis": "along a", "isotope": "11B", "quadrupole_coupling_size_MHz": 0.325, "highest_NQR_line_MHz": 0.163}, "B5": {"Vzz_1e21_V_per_m2": 0.33, "asymmetry": 0.08, "Vzz_axis": "along a", "isotope": "11B", "quadrupole_coupling_size_MHz": 0.326, "highest_NQR_line_MHz": 0.163}, "B6": {"Vzz_1e21_V_per_m2": -0.28, "asymmetry": 0.43, "Vzz_axis": "along b", "isotope": "11B", "quadrupole_coupling_size_MHz": 0.277, "highest_NQR_line_MHz": 0.143}, "B7": {"Vzz_1e21_V_per_m2": -0.28, "asymmetry": 0.45, "Vzz_axis": "along b", "isotope": "11B", "quadrupole_coupling_size_MHz": 0.273, "highest_NQR_line_MHz": 0.141}, "B8": {"Vzz_1e21_V_per_m2": -0.28, "asymmetry": 0.44, "Vzz_axis": "along b", "isotope": "11B", "quadrupole_coupling_size_MHz": 0.273, "highest_NQR_line_MHz": 0.141}, "B9": {"Vzz_1e21_V_per_m2": -0.28, "asymmetry": 0.45, "Vzz_axis": "along b", "isotope": "11B", "quadrupole_coupling_size_MHz": 0.274, "highest_NQR_line_MHz": 0.141}, "B10": {"Vzz_1e21_V_per_m2": -0.28, "asymmetry": 0.24, "Vzz_axis": "along b", "isotope": "11B", "quadrupole_coupling_size_MHz": 0.277, "highest_NQR_line_MHz": 0.14}}}, "structure": {"cell": {"a": 3.135, "b": 3.295, "c": 70.118}, "sites": [["Ta", "2a", 0, 0, 0], ["Ta", "4j", 0.5, 0, 0.0369], ["Ta", "4j", 0.5, 0, 0.1629], ["Ta", "4j", 0.5, 0, 0.237], ["Ta", "4j", 0.5, 0, 0.363], ["Ta", "4j", 0.5, 0, 0.4371], ["Nb", "4i", 0, 0, 0.2], ["Nb", "4i", 0, 0, 0.4001], ["B", "4i", 0, 0, 0.0871], ["B", "4i", 0, 0, 0.1128], ["B", "4i", 0, 0, 0.2871], ["B", "4i", 0, 0, 0.3129], ["B", "4i", 0, 0, 0.4872], ["B", "4j", 0.5, 0, 0.0732], ["B", "4j", 0.5, 0, 0.1267], ["B", "4j", 0.5, 0, 0.2732], ["B", "4j", 0.5, 0, 0.3268], ["B", "4j", 0.5, 0, 0.4733]], "relaxed_in": "r²SCAN", "starting_structure": "a guess, made by putting other elements into another crystal's structure, and relaxing or resizing it with learned potentials"}, "ground_state": {"method": "r²SCAN", "program": "dft", "energy_above_hull_meV_per_atom": 0, "magnetic_order": "none"}, "notes_on_the_results": {"notes": ["By Löwdin's projections, B2's p orbital along the axis of Vzz holds 0.82 electrons, and the two across it 0.89 each on average; B4's p orbital along the axis of Vzz holds 0.82 electrons, and the two across it 0.89 each on average; B5's p orbital along the axis of Vzz holds 0.83 electrons, and the two across it 0.90 each on average. These counts move charge from anions to cations, so they compare only between sites with like neighbours, and to about 0.03 electron. In our tests an imbalance of under 0.2 electron followed the gradient poorly.", "At Ta1, Ta2, Ta3, Ta4, Ta5, Ta6, Nb1 and Nb2, a coarser mesh of k-points may change the gradient by up to a quarter, or by 0.04 × 10²¹ V/m² where it is small.", "Where the asymmetry is near 1, Vzz's sign and axis say little."]}, "run_times": {"this_property": ["r²SCAN single point with electric field gradients, 2 runs (35 atoms): 18 s (169 k-points) and 25 s (289 k-points) on 16 vCPUs (AMD EPYC).", "r²SCAN single point (35 atoms, 289 k-points): 40 s on 16 vCPUs (AMD EPYC).", "Together these used 22 vCPU-minutes."]}}